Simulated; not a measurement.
{"formula": "CaRhO3", "space_group": "P6_322", "property": "altermagnetism and spin splitting", "method": {"name": "r²SCAN", "program": "dft", "known_error": "Its classing of a given order agreed with a second analysis for all 137 antiferromagnets in our tests, so it is as sure as the calculated order and structure."}, "notes": ["These values belong to the calculated collinear order, which may well not be the real one, and another order would have others.", "The remaining notes are on the crystal's structure and ground state.", "Without a U, r²SCAN can turn an insulating oxide or halide with moments into a metal.", "r²SCAN can give a metal moments that are too large, or that the real one lacks, and can choose the wrong order."], "caution": "The crystal's structure or ground state is in some doubt; see the notes after the results.", "values": {"is_altermagnet": false, "largest_spin_moment_within_a_sphere_μB": 0.56}, "structure": {"cell": {"a": 5.453, "c": 5.191}, "sites": [["Ca", "2c", "1/3", "2/3", 0.25], ["Rh", "2b", 0, 0, 0.25], ["O", "6g", 0.7205, 0, 0]], "relaxed_in": "r²SCAN", "starting_structure": "a calculated one from the Alexandria database"}, "ground_state": {"method": "r²SCAN", "program": "dft", "energy_above_hull_meV_per_atom": 63, "magnetic_order": "antiferromagnetic", "kind_of_order_is_decided_in_this_method": false}, "notes_on_the_results": {"notes": ["In the calculated order, spins are parallel out to 5.19 Å, and opposed in 2/3 of the Rh–Rh pairs at 5.45 Å and in 2/3 at 6.04 Å. The real crystal's pattern can be another.", "It isn't an altermagnet, since a translation takes one spin's atoms to the other's, which makes the two spins' bands the same at every k-point. None of the orders that were searched is one.", "The remaining notes are on the crystal's structure and ground state.", "The crystal lies 63 meV per atom above another structure of this formula, one from the Materials Project in space group Cmcm.", "The magnetic order is undecided, since the lowest states are too close to rank with confidence.", "The ground state leaves out spin–orbit coupling, which is strong on Rh, and can change or remove the moments, and with them the order and any gap."]}}